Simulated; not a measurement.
{"material": "amorphous SiO₂/largely crystalline HfO₂ with an oxide layer of 50% Mg and 50% Y", "family": "dipole layers between amorphous silica and largely crystalline hafnia", "design": {"dopant": "Mg", "codopant": "Y", "share": 50}, "added_cations_1e14_per_cm2": {"Mg": 3.63, "Y": 3.63}, "method": "Learned potentials made this structure. NEP89 quenched the two films, and PET-MAD relaxed them, and then, with every mass set to 25 u, melted the middle of the stack at 5000 K, held it at 3200 K for 4.5 ps, cooled it to 1400 K in 9 ps and then to 100 K, and relaxed it. r²SCAN at 500 eV (PAW, Γ point, dipole correction) then relaxed it for up to 12 steps, towards 0.12 eV/Å. Atoms tagged 0 stayed where the potentials put them, and those tagged 2 moved as one body. The undoped stacks' and crystalline oxides' values were calculated beforehand in the DFT code, with the same PAW files. A threshold shift is the vacuum step of a blank, which is the same stack with a layer of HfO₂, less this stack's.", "check_against_measurements": "This method missed its check: for six elements, differences between mean shifts were 0.32 V off, where 0.25 was allowed and predicting no change gives 0.44. That supports a large change's direction, and not its size. The other quantities are unchecked. Measured with Y alone, in other stacks: −0.14 V for 0.1 nm of its oxide, and −0.22 V for 0.7 nm (Zheng et al., IEEE Transactions on Electron Devices, 2022).", "limits": "There is no silicon channel, gate metal or fixed charge, and the layer was put at the interface by hand. The potentials have no explicit long-range electrostatics. PET-MAD's energies favour large dipoles more than r²SCAN's do, so it probably exaggerates differences between layers. The slab's free faces can set its gap. The melt's height is fixed by an assumed volume for each oxide, which the added thickness mostly repeats.", "note": "This is one small glass. Its step scatters from glass to glass by 0.6 to 1.2 V, depending on the layer, so only the mean of many is a prediction. A state's shares are as the DFT code divides it among the atoms, and another division would give other shares.", "zero_of_the_shifts": "The blank only adds HfO₂ to HfO₂, which should shift nothing, yet its vacuum step lies 0.26 ± 0.05 V from that of the stack with no layer, for an unknown cause. So the zero of these shifts is unsure by about that much, and those from the blank were mostly more negative than the measured ones.", "threshold_shift_of_all_cells_V": {"mean": -0.422, "standard_error": 0.072, "cells": 128, "mean_from_the_stack_with_no_layer": -0.158}, "r2SCAN": {"vacuum_step_hafnia_less_silica_eV": -1.971, "slab_gap_eV": 3.761, "highest_filled_state_shares": {"O": 0.95, "Si": 0.01, "Hf": 0.01, "Mg": 0.01, "Y": 0.02}, "lowest_empty_state_shares": {"O": 0.43, "Si": 0.01, "Hf": 0.56, "Mg": 0.0, "Y": 0.0}, "threshold_shift_V": 1.424, "largest_force_left_eV_per_angstrom": 0.206, "dopants": {"Mg": {"effective_coordination_number": 4.31, "oxygen_bond_angstrom": 2.033, "share_of_its_oxygens_on_Si": 0.22, "share_of_its_oxygens_on_Hf": 0.72}, "Y": {"effective_coordination_number": 5.13, "oxygen_bond_angstrom": 2.272, "share_of_its_oxygens_on_Si": 0.42, "share_of_its_oxygens_on_Hf": 0.58}}, "Si_O_Si_bridges": 43, "oxygens_on_one_Si": 10, "O_O_bonds": 0}, "structure_from_the_learned_potentials": {"cell_angstrom": [10.5, 10.5, 29.0], "elements": "O O Si Si O O O O O Si O O O Si Si Si O O Si O Si O O Si O Si O Si O O O O O O O Si Si O Si O Si Si Si O O O Si Si O Si O O O O Si O O Si O O O O O O Si O O O O O Si O Hf O O O O Hf Hf Hf O O O O O Hf O Hf O Hf O O O O Hf Hf O O Hf O O O Hf Hf Hf O O O O Hf O O Hf O O Hf Hf O O O O O O O O Hf O Hf O O O O Hf O O O Hf Hf O Hf O O Hf O O O O O Mg Mg Mg O Y O Y O Y Y O O Mg O", "tags": "010111000101001111101011001110110110000000100001010000011011101101010011221212221111212121112222121211121222112221121122122111121112122122211212111111111111111111", "positions_angstrom": [[4.548, 9.423, 6.531], [9.84, 3.465, 9.602], [1.286, 8.733, 9.14], [0.444, 2.367, 10.05], [3.805, 1.688, 13.601], [3.692, 0.78, 10.974], [8.358, 1.677, 8.701], [8.595, 7.397, 7.994], [8.01, 4.345, 7.806], [4.077, 6.337, 10.488], [7.079, 8.586, 6.041], [10.445, 1.215, 11.097], [4.397, 6.359, 8.918], [4.321, 5.8, 7.421], [3.867, 8.083, 12.787], [3.514, 0.47, 12.562], [8.957, 8.574, 10.48], [4.35, 0.422, 18.894], [8.853, 5.744, 11.952], [0.946, 1.65, 8.683], [9.34, 7.306, 9.477], [2.76, 8.645, 8.452], [5.952, 1.432, 9.938], [5.797, 5.724, 12.813], [8.089, 6.135, 5.815], [7.242, 4.876, 6.462], [4.988, 7.034, 13.464], [4.392, 1.907, 10.039], [4.335, 9.642, 12.958], [6.336, 0.711, 5.559], [3.898, 7.792, 11.164], [2.735, 5.466, 10.749], [6.229, 2.314, 7.598], [2.42, 7.884, 13.42], [2.631, 4.092, 12.998], [0.662, 1.818, 7.072], [0.393, 9.435, 6.465], [3.767, 2.085, 8.533], [6.037, 2.273, 6.001], [2.039, 2.406, 6.496], [8.977, 3.139, 8.27], [6.831, 1.205, 8.599], [0.73, 10.423, 11.677], [0.237, 0.528, 6.166], [6.647, 10.227, 7.978], [4.456, 2.57, 5.86], [3.451, 2.866, 7.115], [8.986, 8.552, 12.144], [1.895, 8.942, 6.023], [2.814, 3.992, 11.405], [9.952, 2.892, 6.987], [6.951, 3.549, 5.489], [3.434, 4.455, 7.398], [9.718, 8.455, 5.872], [8.378, 7.651, 6.407], [4.194, 3.271, 10.881], [1.638, 3.096, 10.789], [3.227, 8.516, 6.878], [7.733, 9.043, 12.94], [9.471, 4.373, 12.446], [1.903, 0.24, 12.741], [3.613, 6.975, 6.551], [6.275, 7.498, 16.231], [5.274, 5.597, 11.291], [6.135, 9.835, 6.48], [8.841, 5.994, 10.31], [0.512, 7.299, 9.316], [10.223, 9.587, 12.644], [0.296, 9.447, 8.078], [5.799, 5.492, 6.855], [5.664, 9.01, 16.49], [1.368, 9.541, 10.509], [1.685, 0.167, 21.981], [5.52, 8.921, 21.502], [1.047, 4.546, 15.02], [0.316, 0.171, 23.454], [1.256, 7.182, 19.738], [9.522, 1.917, 23.081], [1.684, 7.167, 21.98], [9.522, 8.916, 23.084], [1.693, 1.904, 17.91], [9.085, 5.807, 17.97], [9.719, 0.341, 18.934], [3.336, 3.25, 16.128], [5.565, 7.17, 23.46], [10.39, 5.523, 16.323], [8.377, 0.167, 23.51], [5.28, 5.332, 19.427], [2.797, 1.917, 21.698], [7.809, 3.786, 17.649], [6.656, 9.251, 17.845], [9.549, 3.37, 18.788], [0.317, 7.17, 23.455], [8.376, 3.668, 23.508], [4.269, 8.916, 23.085], [6.933, 7.167, 21.986], [5.912, 10.22, 15.491], [0.269, 5.423, 21.497], [2.641, 0.076, 17.698], [8.045, 1.918, 21.698], [3.137, 6.672, 15.985], [7.253, 1.805, 17.962], [7.645, 7.259, 17.997], [1.684, 3.667, 21.981], [5.277, 9.105, 19.414], [8.376, 7.166, 23.511], [5.565, 0.169, 23.459], [8.046, 5.418, 21.697], [6.184, 3.591, 16.368], [5.81, 1.868, 19.363], [8.047, 8.917, 21.698], [5.565, 3.669, 23.46], [4.269, 5.417, 23.086], [1.532, 3.685, 19.847], [4.31, 3.34, 19.226], [4.27, 1.916, 23.087], [2.157, 2.834, 14.522], [6.703, 7.244, 19.78], [0.27, 8.922, 21.498], [5.519, 5.422, 21.503], [1.544, 8.882, 17.757], [0.316, 3.669, 23.453], [3.124, 3.668, 23.508], [0.28, 7.232, 15.488], [9.143, 8.424, 18.434], [0.261, 1.944, 19.391], [6.744, 3.755, 19.805], [6.934, 0.166, 21.987], [6.645, 0.102, 19.986], [1.348, 5.356, 17.757], [3.916, 5.372, 17.945], [3.125, 0.167, 23.509], [2.707, 7.098, 17.879], [0.269, 1.922, 21.496], [2.798, 8.918, 21.694], [1.6, 0.098, 19.829], [9.521, 5.417, 23.083], [6.933, 3.668, 21.986], [5.518, 1.923, 21.502], [2.7, 3.692, 18.058], [4.156, 7.349, 19.391], [3.124, 7.167, 23.508], [0.264, 9.012, 19.382], [2.797, 5.418, 21.696], [5.501, 4.543, 13.895], [2.276, 0.213, 15.832], [9.615, 7.084, 12.527], [7.378, 5.903, 12.645], [7.659, 10.256, 14.419], [0.148, 5.249, 19.455], [8.34, 0.012, 17.606], [8.916, 4.11, 15.95], [9.228, 2.982, 14.046], [6.534, 5.488, 17.874], [5.076, 5.521, 15.894], [7.493, 1.707, 14.053], [5.632, 2.234, 14.838], [0.55, 9.646, 14.959], [9.125, 10.123, 15.784], [0.489, 1.83, 14.389], [1.875, 6.39, 14.453], [4.212, 8.934, 17.305]]}, "structure_after_r2SCAN": {"cell_angstrom": [10.5, 10.5, 29.0], "elements": "O O Si Si O O O O O Si O O O Si Si Si O O Si O Si O O Si O Si O Si O O O O O O O Si Si O Si O Si Si Si O O O Si Si O Si O O O O Si O O Si O O O O O O Si O O O O O Si O Hf O O O O Hf Hf Hf O O O O O Hf O Hf O Hf O O O O Hf Hf O O Hf O O O Hf Hf Hf O O O O Hf O O Hf O O Hf Hf O O O O O O O O Hf O Hf O O O O Hf O O O Hf Hf O Hf O O Hf O O O O O Mg Mg Mg O Y O Y O Y Y O O Mg O", "tags": "010111000101001111101011001110110110000000100001010000011011101101010011221212221111212121112222121211121222112221121122122111121112122122211212111111111111111111", "positions_angstrom": [[4.548, 9.423, 6.531], [9.828, 3.485, 9.601], [1.286, 8.733, 9.14], [0.593, 2.547, 9.982], [4.058, 1.757, 13.572], [3.671, 0.903, 10.983], [8.358, 1.677, 8.701], [8.595, 7.397, 7.994], [8.01, 4.345, 7.806], [4.388, 6.421, 10.495], [7.079, 8.586, 6.041], [10.854, 1.491, 11.207], [4.397, 6.359, 8.918], [4.321, 5.8, 7.421], [4.233, 8.193, 12.627], [3.7, 0.545, 12.575], [9.019, 8.711, 10.399], [4.68, 0.882, 18.599], [9.108, 5.889, 11.928], [0.946, 1.65, 8.683], [9.349, 7.386, 9.455], [2.76, 8.645, 8.452], [5.967, 1.423, 9.944], [6.086, 5.774, 12.678], [8.089, 6.135, 5.815], [7.242, 4.876, 6.462], [5.358, 7.141, 13.321], [4.432, 1.962, 10.014], [4.621, 9.757, 12.884], [6.336, 0.711, 5.559], [4.376, 7.94, 11.019], [3.093, 5.652, 11.096], [6.229, 2.314, 7.598], [2.768, 7.921, 13.122], [2.548, 3.754, 12.838], [0.662, 1.818, 7.072], [0.393, 9.435, 6.465], [3.767, 2.085, 8.533], [6.037, 2.273, 6.001], [2.039, 2.406, 6.496], [8.977, 3.139, 8.27], [6.831, 1.205, 8.599], [0.935, 10.55, 11.675], [0.237, 0.528, 6.166], [6.647, 10.227, 7.978], [4.456, 2.57, 5.86], [3.451, 2.866, 7.115], [9.075, 8.766, 12.059], [1.895, 8.942, 6.023], [2.933, 4.06, 11.327], [9.952, 2.892, 6.987], [6.951, 3.549, 5.489], [3.434, 4.455, 7.398], [9.718, 8.455, 5.872], [8.378, 7.651, 6.407], [4.33, 3.374, 10.797], [1.807, 3.516, 10.31], [3.227, 8.516, 6.878], [7.807, 9.275, 12.819], [9.999, 4.642, 12.33], [2.094, 0.217, 12.816], [3.613, 6.975, 6.551], [6.49, 7.919, 15.954], [5.712, 5.708, 11.114], [6.135, 9.835, 6.48], [8.842, 6.111, 10.324], [0.512, 7.299, 9.316], [10.299, 9.817, 12.584], [0.296, 9.447, 8.078], [5.799, 5.492, 6.855], [5.892, 9.416, 16.235], [1.407, 9.595, 10.487], [2.038, 0.63, 21.697], [5.873, 9.384, 21.218], [1.351, 4.638, 14.999], [0.67, 0.634, 23.17], [1.61, 7.668, 19.449], [9.875, 2.379, 22.798], [2.038, 7.63, 21.696], [9.875, 9.378, 22.8], [1.999, 2.369, 17.655], [9.391, 6.26, 17.729], [10.084, 0.796, 18.642], [3.713, 3.54, 15.965], [5.918, 7.633, 23.176], [10.674, 5.779, 16.126], [8.73, 0.629, 23.226], [5.612, 5.815, 19.149], [3.15, 2.38, 21.414], [8.071, 4.219, 17.405], [6.903, 9.66, 17.574], [9.904, 3.835, 18.463], [0.671, 7.633, 23.171], [8.73, 4.13, 23.224], [4.622, 9.378, 22.801], [7.287, 7.63, 21.702], [6.11, 10.657, 15.279], [0.623, 5.886, 21.213], [2.942, 0.528, 17.501], [8.398, 2.38, 21.414], [3.397, 7.045, 15.729], [7.598, 2.223, 17.738], [7.954, 7.703, 17.682], [2.038, 4.13, 21.697], [5.593, 9.534, 19.158], [8.729, 7.629, 23.227], [5.918, 0.632, 23.175], [8.399, 5.881, 21.413], [6.423, 3.96, 16.229], [6.118, 2.327, 19.085], [8.401, 9.379, 21.414], [5.919, 4.132, 23.176], [4.622, 5.879, 22.802], [1.863, 4.128, 19.597], [4.64, 3.82, 18.99], [4.623, 2.379, 22.803], [2.356, 2.777, 14.576], [7.014, 7.687, 19.493], [0.624, 9.384, 21.214], [5.872, 5.885, 21.219], [1.768, 9.354, 17.393], [0.67, 4.131, 23.169], [3.478, 4.131, 23.224], [0.524, 7.454, 15.258], [9.366, 8.875, 18.359], [0.579, 2.425, 19.108], [7.087, 4.213, 19.528], [7.287, 0.629, 21.703], [6.97, 0.552, 19.702], [1.68, 5.792, 17.549], [4.234, 5.84, 17.689], [3.478, 0.63, 23.225], [2.993, 7.538, 17.605], [0.623, 2.385, 21.212], [3.151, 9.38, 21.41], [1.97, 0.529, 19.532], [9.874, 5.88, 22.799], [7.286, 4.13, 21.702], [5.872, 2.385, 21.218], [3.038, 4.153, 17.796], [4.465, 7.802, 19.131], [3.477, 7.63, 23.224], [0.573, 9.461, 19.101], [3.15, 5.88, 21.412], [5.547, 4.652, 13.717], [2.568, 0.801, 15.624], [9.701, 7.314, 12.471], [7.693, 5.733, 12.769], [7.852, 10.59, 14.219], [0.471, 5.711, 19.193], [8.57, 0.423, 17.473], [9.121, 4.499, 15.695], [9.5, 3.257, 13.883], [6.84, 5.952, 17.585], [5.336, 5.89, 15.637], [7.743, 2.041, 13.882], [5.861, 2.567, 14.679], [0.686, 10.084, 14.918], [9.236, 10.354, 15.664], [0.559, 1.898, 14.419], [2.1, 6.625, 14.263], [4.438, 9.361, 17.049]]}, "run_times": ["melt and quench of 2 cells with the learned potential PET-MAD, 64 runs (162 atoms): 3,751 to 5,517 s each on 4 vCPUs (AMD EPYC).", "r²SCAN relaxation, 128 runs (162 atoms): 134 to 1,151 s each on 16 vCPUs (AMD EPYC, Intel Xeon).", "HSE06 single point, 4 runs (162 atoms): 426 to 586 s each on 16 vCPUs (AMD EPYC)."]}